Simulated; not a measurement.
{"material": "amorphous Sn₇₀W₁₉Zn₁₁ oxide", "family": "amorphous oxide semiconductors", "design": {"base": "Sn", "second": "W", "second_percent": 19, "third": "Zn", "third_percent": 11, "fourth": null, "fourth_percent": 0}, "nominal_atomic_percent": {"O": 67.53, "Sn": 22.73, "W": 6.17, "Zn": 3.57}, "method": "One cell of this glass, which learned potentials quenched from the melt and DFT then relaxed. One cell's values scatter about the glass's. Springs kept the hot anions from pairing. So fast a quench leaves more disorder than a real glass has, and the composition may really crystallise or unmix. VASP then calculated the cells in r²SCAN+rVV10 at one k-point, without spin. A cell counts as relaxed if no force is over 0.15 eV/Å. A learned potential proposes how the ions follow a strain or a field, and directions in which it slides are pinned. That can leave one cell's modulus a fifth too high. The moduli are Voigt's averages, an upper bound. Neighbours are counted within 1.32 times the cation's usual distance to its three nearest anions, and their means are over the cations. The mean bond length averages each kind of bond's median. The formation energy is from the elements' crystals and molecules, whose runs had their own cutoff and k-meshes, with no correction. The electrons' responses are plain r²SCAN's. ε∞ is from our DFT code, by perturbation theory on a 3×3×3 mesh, with the cells as VASP had relaxed them. The ions' part of κ is VASP's, with Born charges from a finite field at one k-point. The spectrum is VASP's, of independent electrons on a 3×3×3 mesh, with the empty bands raised by HSE06's shift. Tauc's line is fitted where α is 30,000 to 200,000 per cm, and no gap is given where it ends well below the cells' lowest transitions. The index is at 633 nm, from our DFT code's ε∞, with that spectrum's dispersion.", "check_against_measurements": {"summary": "Against measurements on dense films and bulk glasses of oxides and oxynitrides, this method's mean error, and its root-mean-square error in a change, were: density 1% low and 5% (45 cases); Young's modulus 18% low and 21% (29 cases); index 1% high and 3% (34 cases); dielectric constant κ 3% low and 37% (76 cases); Tauc gap 13% low and 23% (31 cases, and 1 with no value). Over amorphous materials of all sorts, they were 1% high and 2% for 50 bond lengths, and 1% high and 13% for 53 coordination numbers. No formation energy or thermal conductivity was compared. Those cases had ε∞ from VASP's finite field at one k-point, so the index and κ with our DFT code's ε∞ haven't been compared with measurements.", "properties": {"density": {"bar": "met", "least_change_taken_as_resolved": "12%"}, "Young's modulus": {"bar": "missed, with an error in a change of 21% (23% among films), against a bar of 11% and 64% for predicting no change", "least_change_taken_as_resolved": "26%"}, "refractive index": {"bar": "missed, with an error in a change of 4.1% among films, against a bar of 3.5% and 19% for predicting no change", "least_change_taken_as_resolved": "7%"}, "dielectric constant κ": {"bar": "missed, with an error in a change of 37% (45% among films), against a bar of 15% and 90% for predicting no change", "least_change_taken_as_resolved": "57%"}, "mean bond length": {"bar": "missed, with an error in a change of 2.7% among films, against a bar of 2% and 22% for predicting no change", "least_change_taken_as_resolved": "4%"}, "mean coordination number": {"bar": "missed, with an error in a change of 13% (15% among films), against a bar of 10% and 69% for predicting no change", "least_change_taken_as_resolved": "17%"}}}, "atoms_in_the_cell": {"O": 65, "Sn": 22, "W": 6, "Zn": 3}, "density_g_per_cm3": 6.799, "youngs_modulus_gpa": 130.417, "mean_coordination": 5.903, "mean_bond_length_angstrom": 2.027, "formation_energy_ev_per_atom": -1.85, "static_dielectric_constant": 15.869, "refractive_index": 2.145, "tauc_gap_ev": 3.418, "bulk_modulus_gpa": 109.439, "shear_modulus_gpa": 50.107, "electronic_dielectric_constant": 4.391, "hse06_gap_between_levels_at_gamma_ev": 3.014, "failures": [], "structure_from_the_learned_potential": {"cubic_cell_side_angstrom": 10.675, "positions_angstrom": {"O": [[4.456, 7.952, 3.382], [9.289, 10.616, 0.743], [7.157, 6.043, 0.679], [4.188, 2.656, 5.7], [9.449, 2.471, 4.241], [9.243, 2.328, 1.753], [0.845, 5.385, 6.361], [4.111, 3.26, 8.412], [4.096, 0.753, 3.14], [10.352, 10.274, 3.042], [4.407, 10.213, 0.545], [9.394, 7.66, 10.399], [0.073, 7.394, 4.398], [6.61, 7.784, 9.419], [5.153, 4.53, 10.645], [3.203, 3.835, 3.315], [5.455, 5.606, 3.058], [7.161, 10.639, 6.689], [1.254, 2.218, 2.89], [2.158, 6.155, 2.842], [0.896, 2.797, 0.428], [8.932, 5.043, 5.486], [8.769, 6.029, 8.381], [6.507, 5.117, 8.78], [0.409, 4.63, 4.017], [8.056, 4.467, 3.09], [4.304, 6.621, 8.715], [10.278, 5.377, 1.742], [2.393, 8.405, 5.567], [3.456, 5.967, 5.915], [4.367, 0.543, 7.144], [8.993, 9.97, 8.505], [6.42, 1.538, 10.444], [2.246, 0.225, 4.944], [2.495, 8.302, 0.182], [1.625, 2.632, 5.835], [5.033, 8.16, 6.178], [1.112, 0.508, 7.802], [10.297, 7.733, 7.508], [4.813, 7.02, 0.857], [3.037, 1.114, 9.449], [8.203, 9.575, 4.429], [6.898, 2.339, 4.75], [2.742, 4.68, 0.766], [7.35, 0.84, 2.469], [9.691, 1.51, 9.252], [6.868, 2.847, 7.526], [7.66, 8.048, 6.836], [8.703, 3.765, 10.258], [6.006, 5.132, 6.136], [9.533, 1.793, 6.612], [3.136, 9.305, 8.57], [6.154, 2.916, 2.247], [2.209, 9.128, 2.986], [6.677, 9.139, 1.734], [5.562, 10.277, 4.843], [6.763, 7.516, 4.354], [10.295, 9.934, 5.987], [0.21, 5.318, 9.681], [3.976, 2.361, 0.99], [1.852, 6.766, 8.288], [1.484, 10.665, 0.495], [8.595, 7.438, 2.528], [9.86, 4.076, 7.585], [1.641, 3.179, 8.524]], "Sn": [[3.337, 7.752, 7.286], [5.433, 1.038, 1.609], [5.157, 6.476, 4.914], [9.49, 5.975, 3.639], [7.723, 4.712, 7.133], [10.485, 3.542, 5.679], [10.503, 3.309, 9.374], [9.09, 5.753, 0.155], [8.507, 8.062, 8.68], [2.793, 1.739, 7.414], [2.837, 2.064, 4.195], [8.475, 9.654, 2.388], [3.062, 7.589, 1.906], [1.337, 4.285, 2.195], [5.881, 1.52, 6.282], [2.897, 3.099, 10.146], [8.341, 1.627, 0.063], [4.612, 4.172, 1.88], [6.506, 7.227, 2.235], [0.242, 1.031, 1.642], [3.75, 9.658, 4.313], [0.765, 9.29, 4.473]], "W": [[7.931, 2.676, 3.296], [5.636, 6.322, 9.871], [6.934, 9.158, 5.608], [0.225, 6.111, 7.899], [2.92, 10.029, 10.238], [10.059, 0.315, 7.418]], "Zn": [[1.747, 6.281, 4.782], [5.927, 3.142, 9.292], [4.302, 4.374, 6.816]]}}, "structure_relaxed_by_dft": {"cubic_cell_side_angstrom": 10.654, "positions_angstrom": {"O": [[4.439, 7.946, 3.365], [9.279, 10.589, 0.728], [7.133, 6.022, 0.681], [4.205, 2.636, 5.666], [9.438, 2.477, 4.218], [9.224, 2.33, 1.733], [0.827, 5.398, 6.347], [4.099, 3.249, 8.397], [4.09, 0.745, 3.117], [10.327, 10.269, 3.05], [4.391, 10.176, 0.529], [9.363, 7.657, 10.431], [0.064, 7.386, 4.386], [6.612, 7.779, 9.403], [5.137, 4.519, 10.611], [3.211, 3.839, 3.305], [5.44, 5.594, 3.05], [7.18, 10.613, 6.679], [1.259, 2.227, 2.887], [2.154, 6.154, 2.836], [0.887, 2.768, 0.418], [8.897, 5.043, 5.478], [8.777, 6.033, 8.384], [6.526, 5.105, 8.779], [0.414, 4.627, 4.016], [8.036, 4.47, 3.065], [4.327, 6.619, 8.672], [10.257, 5.361, 1.746], [2.399, 8.394, 5.559], [3.451, 5.945, 5.906], [4.37, 0.549, 7.173], [8.946, 9.962, 8.53], [6.4, 1.508, 10.404], [2.252, 0.239, 4.953], [2.461, 8.268, 0.153], [1.637, 2.648, 5.819], [5.057, 8.122, 6.181], [1.088, 0.5, 7.795], [10.32, 7.746, 7.538], [4.791, 7.013, 0.846], [2.997, 1.113, 9.437], [8.167, 9.552, 4.398], [6.884, 2.335, 4.729], [2.719, 4.672, 0.753], [7.332, 0.832, 2.453], [9.663, 1.503, 9.211], [6.87, 2.83, 7.506], [7.7, 8.038, 6.824], [8.661, 3.742, 10.226], [6.004, 5.121, 6.126], [9.52, 1.805, 6.593], [3.094, 9.294, 8.526], [6.155, 2.912, 2.213], [2.188, 9.123, 2.976], [6.66, 9.119, 1.705], [5.54, 10.278, 4.88], [6.746, 7.496, 4.344], [10.252, 9.903, 5.984], [0.206, 5.296, 9.683], [3.965, 2.353, 0.984], [1.886, 6.727, 8.282], [1.492, 10.641, 0.536], [8.578, 7.426, 2.526], [9.836, 4.07, 7.575], [1.629, 3.186, 8.491]], "Sn": [[3.341, 7.737, 7.269], [5.422, 1.023, 1.586], [5.145, 6.445, 4.898], [9.461, 5.961, 3.643], [7.719, 4.7, 7.133], [10.469, 3.538, 5.668], [10.478, 3.295, 9.355], [9.068, 5.733, 0.163], [8.512, 8.054, 8.69], [2.771, 1.72, 7.392], [2.842, 2.07, 4.181], [8.467, 9.619, 2.362], [3.036, 7.588, 1.886], [1.337, 4.289, 2.2], [5.88, 1.492, 6.262], [2.879, 3.088, 10.12], [8.321, 1.614, 0.049], [4.611, 4.164, 1.864], [6.487, 7.215, 2.229], [0.237, 1.037, 1.65], [3.743, 9.654, 4.29], [0.756, 9.273, 4.475]], "W": [[7.915, 2.669, 3.272], [5.634, 6.314, 9.859], [6.922, 9.116, 5.607], [0.242, 6.101, 7.911], [2.893, 10.005, 10.206], [10.006, 0.317, 7.413]], "Zn": [[1.746, 6.278, 4.78], [5.922, 3.129, 9.269], [4.298, 4.35, 6.801]]}}, "run_times": ["r²SCAN response to a field in our DFT code, 4 runs (96 to 101 atoms): 28 to 36 s each on one H100."]}